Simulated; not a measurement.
{"formula": "NaCu2HfCl8", "space_group": "P-1", "property": "refractive index and optical absorption", "method": {"name": "r²SCAN+rVV10 by independent particles, moved to HSE06's gap, without excitons, local fields, phonons or spin–orbit coupling", "program": "dft", "known_error": "We have no test on magnets, and in our tests on 54 other crystals with direct gaps over 1.2 eV, it missed the refractive index measured below the gap by 3% on average."}, "notes": ["The onsets share the error of HSE06's gap. In our tests on 44 magnetic insulators of 3d metals, HSE06 missed the measured gap, mostly an edge of absorption, by 0.7 eV on average, and was usually too wide.", "The remaining notes are on the crystal's structure and ground state.", "r²SCAN binds monovalent Cu in halides too weakly against divalent Cu and the metal, by 0.3 to 0.5 eV for each Cu atom in our tests against measurement. So it makes the real CuCl, CuBr and CuI unstable, and halides with less Cu too stable.", "Without a U, the gap in r²SCAN+rVV10 of a compound with moments on an open d shell can be several times too narrow.", "r²SCAN+rVV10 can choose the wrong magnetic order, or give one to a crystal that really has none."], "caution": "Some of these results are doubtful; see the notes after them.", "values": {"refractive_index_at_long_wavelengths": 2.1, "electronic_permittivity": 4.41, "refractive_index_at_589_nm": 1.77, "refractive_index_at_589_nm_by_polarisation": {"nearly perpendicular to the ab plane": 1.62, "at 40° from a": 1.82, "at 14° from b": 1.85}, "birefringence_at_long_wavelengths": 0.656, "birefringence_at_589_nm": 0.225, "abbe_number": null, "onset_of_direct_absorption_at_1_per_μm_eV": 1.02, "onset_above_band_gap_eV": 0.0, "onset_of_direct_absorption_at_10_per_μm_eV": 1.02, "direct_absorption_at_589_nm_per_μm": 0.44, "efficiency_of_an_ideal_solar_cell_0.5_μm_thick_by_direct_absorption_percent": 21.6}, "structure": {"cell": {"a": 6.306, "b": 6.819, "c": 7.619, "alpha": 80.19, "beta": 90.29, "gamma": 64.3}, "sites": [["Na", "1a", 0, 0, 0], ["Cu", "2i", 0.0116, 0.4257, 0.1952], ["Hf", "1b", 0, 0, 0.5], ["Cl", "2i", 0.2155, 0.2352, 0.4588], ["Cl", "2i", 0.2348, 0.2617, 0.9758], ["Cl", "2i", 0.2601, 0.7605, 0.3126], ["Cl", "2i", 0.2714, 0.7601, 0.7632]], "relaxed_in": "r²SCAN+rVV10", "starting_structure": "a calculated one from the Alexandria database"}, "ground_state": {"method": "r²SCAN+rVV10", "program": "dft", "energy_above_hull_meV_per_atom": 33, "magnetic_order": "antiferromagnetic"}, "notes_on_the_results": {"notes": ["Every transition is moved up by 0.57 eV, which makes the least direct gap 1.02 eV, as in HSE06. That is also its band gap.", "The transition across r²SCAN+rVV10's least direct gap is weak: its Kane energy 2|p|²/m is 0.09 eV, as a mean over polarisations. No transition at that point up to 3.0 eV higher has a mean Kane energy of 1 eV. But absorption is strong just above that gap, so the transition across the least direct gap doesn't describe the edge.", "Some polarisation reaches 1 per μm at 1.02 eV, and each has done so by 1.83 eV. But they don't all reach it at once until 2.93 eV.", "Up to 8 eV, the mean ε₂, smoothed by 0.1 eV, has 5 peaks, of which the lowest in energy and the most prominent are 4.7 at 1.1 eV, 0.81 at 1.7 eV, 1.1 at 4.4 eV and 3.2 at 5.9 eV.", "Light of 589 nm lies above the direct gap, so the index there is the real part of a complex one, which we haven't tested and which can change fast with the wavelength. The mean index rises by 0.2297 from 656 to 486 nm, for an Abbe number of 3.3, which doesn't count, since the crystal absorbs at or near those wavelengths.", "Sunlight (AM1.5G) offers 47.4 mA/cm² above the band gap of 1.02 eV, of which a film 500 nm thick on a mirror, with no reflection at its front, absorbs 32.8. With only the radiative loss of a perfect absorber with that gap, a film's efficiency would be 21.6%. That is as uncertain as the absorption near the edge.", "The shift exceeds the gap that it corrects, so the strength of the absorption near the edge is uncertain. Where that absorption is strong, the index is uncertain too, even at long wavelengths. In a magnet one shift for all transitions is crude, and those within an ion's own shell, which colour many such crystals, are missing. Local fields would lower the index and the absorption most for light polarised perpendicular to its layers. In our tests on four layered semiconductors, that index less the one within the layers was 0.2 to 0.6 too high, so a large birefringence may be half the real one, and a small one many times too small or of the wrong sign."]}, "run_times": {"this_property": ["HSE06 single point with band energies (24 atoms, 18 k-points, bands at 6 k-points, spin-polarised): 76 s on 32 vCPUs (Intel Xeon).", "r²SCAN+rVV10 single point with independent-particle optics (24 atoms, 72 k-points, 36-point k-mesh for the optics, 245 bands, k·p interpolation between the k-points, spin-polarised): 2.3 min on 16 vCPUs (Intel Xeon).", "r²SCAN+rVV10 single point with independent-particle optics (24 atoms, 72 k-points, 1 k-point for the optics, 40 empty bands, spin-polarised): 57 s on 16 vCPUs (Intel Xeon).", "Together these used 93 vCPU-minutes."]}}